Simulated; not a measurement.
{"formula": "Fe2Sb3", "space_group": "R-3c", "property": "magnetic ground state among collinear orders", "method": {"name": "r²SCAN", "program": "dft", "known_error": "On metals of V to Ni other than oxides and halides in our tests, it told rightly whether a magnet has a net moment or is an antiferromagnet in 82 of 96, made strong magnets' net moments 14% too large on average, and gave moments to 13 of 22 that have no magnetic order. Its competing phases and elements may have used any of our builds. Put on one zero, their energies agreed within 0.13 meV per atom in nine of ten, but about one magnetic run in fifty ended in another state."}, "notes": ["The moments are spins alone, and a site's is that within a sphere whose radius is about 0.4 of its atom's shortest bond.", "The values with spin–orbit coupling rest on a further run, with no atom moved and the spins started along c. All the others leave it out.", "r²SCAN puts the magnetic metals Cr, Fe and Co too low in energy beside many of their compounds, so one that has been made can seem unstable, most of all where that element is among its competing phases.", "Plain r²SCAN's moments in the antiferromagnetic metals that we tested were about right where the measured ones are large, but 1 to 2 μB too high where those are about 2 μB or less. Plain r²SCAN also gives moments, small or large, to many metals that have no magnetic order."], "caution": "Some of these results are doubtful; see the notes after them.", "structure": {"cell": {"a": 6.734, "c": 15.946}, "sites": [["Fe", "12c", 0, 0, 0.1719], ["Sb", "18e", 0.3461, 0, 0.25]], "relaxed_in": "r²SCAN", "starting_structure": "a calculated one from the Open Quantum Materials Database"}, "values": {"magnetic_order": "antiferromagnetic", "kind_of_order_is_decided_in_this_method": true, "net_moment_μB_per_formula_unit": 0.0, "site_moments_μB": {"Fe": [2.45, -2.45]}, "with_spin_orbit": {"sizes_of_spin_moments_μB": {"Fe": 2.46}}, "without_it_on_the_same_k_points": {"sizes_of_spin_moments_μB": {"Fe": 2.46}}, "list_of_orders": [{"order": "the ground state's order (spins opposed in none of the Fe–Fe pairs at 2.49 Å and all at 3.88 Å)", "energy_meV_per_magnetic_atom": -80}, {"order": "spins opposed in none of the Fe–Fe pairs at 2.49 Å and 2/3 at 3.88 Å", "energy_meV_per_magnetic_atom": -11.7}, {"order": "spins opposed in none of the Fe–Fe pairs at 2.49 Å and half at 3.88 Å", "energy_meV_per_magnetic_atom": -9.9}, {"order": "parallel spins", "energy_meV_per_magnetic_atom": 0}, {"order": "spins opposed in all of the Fe–Fe pairs at 2.49 Å and none at 3.88 Å", "energy_meV_per_magnetic_atom": 116}]}, "ground_state": {"method": "r²SCAN", "program": "dft", "energy_above_hull_meV_per_atom": 109}, "notes_on_the_results": {"notes": ["By their coarse meshes of k-points, the list's energies can be several meV off.", "Spins are parallel out to 2.49 Å, and opposed in all of the Fe–Fe pairs at 3.89 Å and in all at 4.71 Å.", "This is the lowest state found from 12 collinear starts. The list's distances and energies, per Fe, are from rougher runs with fewer k-points, on the structure relaxed from parallel spins. With the two compared states relaxed and with the full k-points, this state lies 85 meV per Fe below parallel spins. The list leaves out further states, from +28 up."]}}